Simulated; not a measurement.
{"formula": "Y3IrAu2Zn3", "space_group": "P-62m", "property": "relaxed structure and formation energy", "method": {"name": "r²SCAN", "program": "our DFT code", "known_error": "On alloys and other crystals with few anions or none in our tests, it missed measured formation enthalpies by 0.05 eV per atom and volumes by 1.5% on average. Its competing phases and elements may have used any of our builds. Put on one zero, their energies agreed within 0.13 meV per atom in nine of ten, but about one magnetic run in fifty ended in another state."}, "notes": ["A learned potential took the relaxation's first steps, and DFT finished it. No distortion of lower symmetry was looked for, except any that an order of spins or orbitals brings, so the crystal may be unstable against one.", "The values with spin–orbit coupling rest on a further run, with no atom moved. All the others leave it out. In our tests on six compounds, our DFT code and VASP differed by 0.01 eV per atom on average in the coupling's effect on the formation energy.", "The hull is built from a list of measured and predicted phases of these elements, in the same method. Most of those were relaxed by a learned potential and then loosely by DFT, which in a few left the potential's cell as it was.", "In our tests the cohesive energies of 22 transition metals missed by 0.4 eV per atom on average, and a compound carries its elements' errors in proportion.", "The states at the Fermi level are averaged over about 0.1 eV.", "The formation energy is relative to hcp Y (ferromagnetic in r²SCAN, unlike the real metal; the moments lower that metal by about 40 meV per Y atom), fcc Ir, fcc Au and hcp Zn.", "Our list of phases has no other structure of this formula, so none was compared."], "structure": {"cell": {"a": 7.19, "c": 4.061}, "sites": [["Y", "3f", 0.3971, 0, 0], ["Ir", "1a", 0, 0, 0], ["Au", "2d", "1/3", "2/3", 0.5], ["Zn", "3g", 0.7675, 0, 0.5]], "relaxed_in": "r²SCAN", "before_relaxation": {"source": "a calculated one from the Open Quantum Materials Database", "space_group": "P-62m", "cell": {"a": 7.277, "c": 4.045}, "sites": [["Y", "3f", 0.3954, 0, 0], ["Ir", "1a", 0, 0, 0], ["Au", "2d", "1/3", "2/3", 0.5], ["Zn", "3g", 0.7637, 0, 0.5]]}}, "values": {"formation_energy_eV_per_atom": -0.727, "energy_above_hull_meV_per_atom": 22, "cohesive_energy_eV_per_atom": 4.14, "band_gap_eV": 0.0, "states_at_fermi_level_per_eV_per_atom": 0.78, "unenhanced_sommerfeld_coefficient_mJ_per_K2_per_mol_of_atoms": 1.84, "density_g_per_cm3": 9.58, "volume_Å3_per_atom": 20.2, "magnetic_order": "none", "formation_energy_with_spin_orbit_eV_per_atom": -0.742, "band_gap_with_spin_orbit_eV": 0.0, "states_at_fermi_level_with_spin_orbit_per_eV_per_atom": 0.75, "dimensions_of_bonding": 3, "is_polar": false, "nearest_neighbours_Å": {"Ir–Zn": 2.63, "Au–Zn": 2.83, "Y–Ir": 2.86}, "neighbours": {"Y": "1 Ir at 2.86 Å, 4 Au at 3.00 Å and 6 Zn (4 at 3.21 and 2 at 3.35 Å)", "Ir": "6 Zn at 2.63 Å and 3 Y at 2.86 Å", "Au": "3 Zn at 2.83 Å and 6 Y at 3.00 Å", "Zn": "2 Ir at 2.63 Å, 2 Au at 2.83 Å, 2 Zn at 2.90 Å and 6 Y (4 at 3.21 and 2 at 3.35 Å)"}, "shortest_distances_of_other_pairs_Å": {"Y–Y": 3.82}, "lowest_mixture_of_other_formulas": [{"formula": "YAuZn", "space_group": "Pnma", "share_of_atoms": 0.667, "formation_energy_eV_per_atom": -0.749, "structure_is_by_analogy": true}, {"formula": "YIrZn", "space_group": "Pnma", "share_of_atoms": 0.333, "formation_energy_eV_per_atom": -0.75, "structure_is_by_analogy": true}], "energy_above_that_mixture_meV_per_atom": 22}, "notes_on_the_results": {"notes": ["No lower state came from starting with parallel or opposed spins."]}, "run_times": {"relaxation_and_ground_state": ["The learned potential PET-MAD, first guess at the structure, which DFT may not use (9 atoms): 9 s on 4 vCPUs (AMD EPYC).", "Our DFT code, r²SCAN single point, 11 runs: from 11 s (9 atoms, 225 k-points, light settings) to 35 s (18 atoms, 5×5×5 k-mesh, spin-polarised, light settings) on 4 vCPUs (AMD EPYC), summing to 3.4 min.", "Our DFT code, r²SCAN single point, 3 runs (18 atoms, spin-polarised, light settings): from 25 s (162 k-points) to 32 s (180 k-points) on 16 vCPUs (AMD EPYC), summing to 83 s.", "Our DFT code, r²SCAN relaxation (9 atoms, 243 k-points, 5 steps): 27 s on 4 vCPUs (AMD EPYC).", "Our DFT code, r²SCAN relaxation (9 atoms, 588 k-points, 5 steps): 15 s on 16 vCPUs (AMD EPYC).", "Our DFT code, r²SCAN single point with band energies (9 atoms, 360 k-points, bands at 120 k-points): 12 s on 16 vCPUs (AMD EPYC).", "Our DFT code, r²SCAN single point with density of states (9 atoms, 112 k-points, 896-point k-mesh for the density of states): 23 s on 4 vCPUs (AMD EPYC).", "Our DFT code, r²SCAN+SOC single point with density of states (9 atoms, 112 k-points, 896-point k-mesh for the density of states): 20 s on 16 vCPUs (AMD EPYC).", "Together these used 52 vCPU-minutes."]}}